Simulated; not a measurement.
{"formula": "Cs3BSe3O12", "space_group": "P2_1/c", "property": "orbital make-up of the electronic states", "method": {"name": "r²SCAN, with Löwdin's projections of the states", "program": "our DFT code", "known_error": "In our tests on 61 crystals, our DFT code and VASP agreed within 0.05 eV on a centre and 1 point on a share nine times in ten, but another choice of orbitals often changes a share by 10 to 60% of itself, and typically moves a centre by 0.1 eV, or by 0.3 for an early metal's d and 0.7 for a metal's p."}, "notes": ["Our DFT code projects the states on free atoms' orbitals, made orthogonal by Löwdin's method, and our own script averages over energy, so counts and shares are approximate.", "A shell's centre is the mean energy of the middle 80% of its filled states, over all its element's atoms, and its marks are the means around their 10% and 90% points. Its count includes its share of the bonds, so a formally empty shell has one too.", "Energies are from the valence-band top, and states are counted down to −12 eV, or −17 for Cs 5p. A shell may have gaps between its marks, so its centre is a mean and needn't be a level. Weight in a distant band can pull a mark far out, and the centre too.", "The shares of the highest filled and the lowest empty state are means over any states that are degenerate with them. Those within 0.3 eV can differ, since a flatter band nearby can outweigh that state.", "The empty d shell of Cs isn't projected on, so the other atoms' shares take in part of that weight.", "These states are calculated without spin–orbit coupling, which would split Cs 5p and Se 4p.", "The remaining notes are on the crystal's structure and ground state.", "The gap in r²SCAN is typically 20 to 30% too narrow, by our tests."], "caution": "Some of these results are doubtful; see the notes after them.", "values": {"filled_shells": {"Cs 5p": {"electrons_per_atom": 6.0, "centre_eV": -5.55, "lower_mark_eV": -6.2, "upper_mark_eV": -4.5}, "B 2p": {"electrons_per_atom": 1.0, "centre_eV": -6.54, "lower_mark_eV": -10.4, "upper_mark_eV": -3.3}, "Se 4p": {"electrons_per_atom": 1.5, "centre_eV": -5.31, "lower_mark_eV": -8.0, "upper_mark_eV": -2.9}, "O 2p": {"electrons_per_atom": 4.9, "centre_eV": -2.34, "lower_mark_eV": -6.7, "upper_mark_eV": -0.4}}, "shares_within_0.3_eV_of_the_valence_band_top_percent": {"O 2p": 98, "the rest": 1}, "shares_within_0.3_eV_of_the_conduction_band_bottom_percent": {"O 2p": 43, "B 2p": 1, "the rest": 56}, "shares_of_the_highest_filled_state_percent": {"O 2p": 98, "the rest": 2}, "shares_of_the_lowest_empty_state_percent": {"O 2p": 36, "the rest": 63}}, "structure": {"cell": {"a": 11.483, "b": 8.046, "c": 15.842, "beta": 101.25}, "sites": [["Cs", "4e", 0.0369, 0.223, 0.4525], ["Cs", "4e", 0.3659, 0.0718, 0.1982], ["Cs", "4e", 0.3748, 0.7085, 0.9411], ["B", "4e", 0.1583, 0.0503, 0.7693], ["Se", "4e", 0.0088, 0.7051, 0.312], ["Se", "4e", 0.3149, 0.5722, 0.1675], ["Se", "4e", 0.3356, 0.1737, 0.9052], ["O", "4e", 0.0658, 0.075, 0.142], ["O", "4e", 0.078, 0.1959, 0.7722], ["O", "4e", 0.0887, 0.6059, 0.2466], ["O", "4e", 0.0876, 0.6643, 0.876], ["O", "4e", 0.2241, 0.0319, 0.8568], ["O", "4e", 0.2237, 0.0817, 0.7018], ["O", "4e", 0.2287, 0.6638, 0.0873], ["O", "4e", 0.2769, 0.142, 0.3919], ["O", "4e", 0.3584, 0.1073, 0.0037], ["O", "4e", 0.3604, 0.6937, 0.249], ["O", "4e", 0.4181, 0.0385, 0.6381], ["O", "4e", 0.4478, 0.151, 0.8582]], "relaxed_in": "r²SCAN", "starting_structure": "a calculated one from the Materials Project"}, "ground_state": {"method": "r²SCAN", "program": "our DFT code", "energy_above_hull_meV_per_atom": 0, "magnetic_order": "none"}, "notes_on_the_results": {"notes": ["What a shell has below the lowest energy that is counted, as in the 2s bands of N, O and F, is left out, so its count can be short. That limit may run through a band here, so the marks and centres of B 2p may depend on it.", "The highest energy at which Cs 5p holds most of the states is −5.06 eV, and the next band begins 0.15 eV above that.", "The rest of the states lies in shells that aren't named, such as most elements' outer s, or in no orbital, as between the atoms. At the conduction-band bottom it is so large that the named shells are a poor description. Most metals' empty p shells aren't projected on, so their neighbours' counts and shares take in part of that weight."]}, "run_times": {"this_property": ["Our DFT code, r²SCAN single point with density of states (76 atoms, 3×3×3 k-mesh, 140-point k-mesh for the density of states): 6.2 min on 16 vCPUs (AMD EPYC)."]}}